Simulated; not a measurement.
{"formula": "Y6Se5S", "space_group": "C2/m", "property": "Bader charges", "method": {"name": "r²SCAN, with Bader's analysis of the density", "program": "our DFT code", "known_error": "In our tests on over 100 crystals, our DFT code's and VASP's mean charges of an element differed by 0.01 e in the median, and by about 0.3 e at most, in perchlorates, where our DFT code's match a calculation with all the electrons."}, "notes": ["Sites are numbered by element in the order of the structure's list, and are given only where an element's atoms differ by 0.05 e or more.", "A Bader charge is not an oxidation state: in a salt it's usually smaller, and in an alloy it also counts how the atoms share the space.", "Our own script averages the atoms' charges, and gives any maximum of the density on a bond between two like atoms of a non-metal or metalloid to those atoms.", "Electrons between the atoms, as in an electride, count as an atom's unless the density has a maximum there."], "structure": {"cell": {"a": 7.024, "b": 12.164, "c": 7.016, "beta": 109.31}, "sites": [["Y", "4i", 0.2695, 0, 0.7356], ["Y", "8j", 0.2314, 0.3451, 0.7322], ["Se", "2a", 0, 0, 0], ["Se", "4g", 0, 0.3271, 0], ["Se", "4h", 0, 0.1656, 0.5], ["S", "2d", 0, 0.5, 0.5]], "relaxed_in": "r²SCAN", "starting_structure": "a calculated one from the Alexandria database"}, "values": {"mean_charges_e": {"Y": 1.68, "Se": -1.59, "S": -2.12}, "charges_of_unlike_sites_e": {"Se1": -1.56, "Se2": -1.57, "Se3": -1.62}, "mean_basin_volumes_Å3": {"Y": 16.1, "Se": 31.7, "S": 27.6}}, "ground_state": {"method": "r²SCAN", "program": "our DFT code", "energy_above_hull_meV_per_atom": 0, "magnetic_order": "none"}, "run_times": {"this_property": ["Our DFT code, r²SCAN single point with Bader charges (12 atoms, 288 k-points): 17 s on 16 vCPUs (AMD EPYC)."]}}